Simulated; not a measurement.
{"formula": "Rb3PbCe2S6", "space_group": "C2/m", "property": "magnetic moments under pressure", "method": {"name": "r²SCAN+rVV10, from cells of slightly less and more volume with the shape and atoms relaxed, at 0 K", "program": "dft", "known_error": "In our tests of r²SCAN on three strongly magnetic metals, the net moment's fall with pressure was within 12% of the measured one in two of them, but three times too small in YFe₂, and in 29 crystals whose d ln m/d ln V was 1 or more, another meta-GGA found no magnetic order in half, and typically differed by a factor of two in the rest."}, "notes": ["The values leave out spin–orbit coupling.", "The remaining notes are on the crystal's structure and ground state.", "r²SCAN leaves the 4f electron of trivalent Ce at the Fermi level, which can make an insulator a metal. A partly filled 4f shell has several states in r²SCAN, and a calculation can end in one that is up to 0.1 eV per atom above the lowest.", "r²SCAN+rVV10 can give a metal moments that are too large, or that the real one lacks, and can choose the wrong order."], "caution": "Some of these results are doubtful; see the notes after them.", "values": {"log_moment_slope_with_log_volume": 0.31, "hydrostatic_bulk_modulus_GPa": 42.4}, "structure": {"cell": {"a": 7.307, "b": 12.638, "c": 7.937, "beta": 107.8}, "sites": [["Rb", "2a", 0, 0, 0], ["Rb", "4g", 0, 0.3409, 0], ["Pb", "2d", 0, 0.5, 0.5], ["Ce", "4h", 0, 0.1673, 0.5], ["S", "4i", 0.2133, 0, 0.6971], ["S", "8j", 0.2433, 0.3236, 0.7002]], "relaxed_in": "r²SCAN+rVV10", "starting_structure": "a calculated one from the Alexandria database"}, "ground_state": {"method": "r²SCAN+rVV10", "program": "dft", "energy_above_hull_meV_per_atom": 0, "magnetic_order": "antiferromagnetic", "kind_of_order_is_decided_in_this_method": false}, "notes_on_the_results": {"notes": ["With 2% less and more volume (steps of 0.02 in ln V), and the shape and atoms relaxed, in the same magnetic order, the pressure changes by +0.89 and −0.81 GPa, which is a bulk modulus of 42.4 GPa. Each 1% of volume changes a by 0.29%, b by 0.31% and c by 0.40%, and the angles too.", "The integral of the spin density's size, which is 0.11 μB per atom, changes by −0.61% when squeezed and by +0.63% when stretched, so d ln m/d ln V is 0.31.", "Its elastic constants didn't settle whether the structure is mechanically stable, and these results are for it with its symmetry kept.", "The remaining notes are on the crystal's structure and ground state.", "The magnetic order is undecided, since the states that were compared may fill their orbitals differently.", "The ground state's Fermi level lies less than 0.1 eV above a gap of about 0.9 eV, with 2 electrons between them for every 24 atoms, and less than 0.1 eV below a gap of about 0.6 eV, with 2 holes between them for every 24 atoms."]}, "run_times": {"this_property": ["r²SCAN+rVV10 relaxation in a fixed cell, 9 runs (24 atoms, 140 k-points, spin-polarised): from 16 min (1 step) to 41 min (5 steps) on 16 vCPUs (Intel Xeon), summing to 3.6 h."]}}